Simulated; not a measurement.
{"formula": "NaBH4", "space_group": "Pnma", "property": "electric field gradients and quadrupole couplings", "method": {"name": "r²SCAN", "program": "dft", "known_error": "In our tests on 74 crystals, 83 quadrupole couplings of various elements lay typically 10% from the measured ones, and within 25% four times in five, though small ones can be far off."}, "notes": ["The gradients are for atoms at rest. Vzz is the tensor's principal value of largest size. A coupling is the size of eQVzz/h, for the isotope's tabulated quadrupole moment Q (Stone, IAEA, INDC(NDS)-0833, 2021). A site's number counts its element's sites in the structure's order.", "Our tests had no ²H.", "The remaining notes are on the crystal's structure and ground state.", "The gap in r²SCAN is typically 20 to 30% too narrow, by our tests."], "values": {"sites": {"Na": {"Vzz_1e21_V_per_m2": 0.174, "asymmetry": 0.3, "isotope": "23Na", "quadrupole_coupling_size_MHz": 0.437, "highest_NQR_line_MHz": 0.222}, "B": {"Vzz_1e21_V_per_m2": -0.055, "asymmetry": 0.56, "Vzz_axis": "towards a neighbouring H", "isotope": "11B", "quadrupole_coupling_size_MHz": 0.054, "highest_NQR_line_MHz": 0.028}, "H1": {"Vzz_1e21_V_per_m2": 1.81, "asymmetry": 0.03, "isotope": "2H", "quadrupole_coupling_size_MHz": 0.125, "highest_NQR_line_MHz": 0.095}, "H2": {"Vzz_1e21_V_per_m2": 1.8, "asymmetry": 0.03, "isotope": "2H", "quadrupole_coupling_size_MHz": 0.124, "highest_NQR_line_MHz": 0.094}, "H3": {"Vzz_1e21_V_per_m2": 1.8, "asymmetry": 0.01, "isotope": "2H", "quadrupole_coupling_size_MHz": 0.124, "highest_NQR_line_MHz": 0.094}}}, "structure": {"cell": {"a": 8.22, "b": 4.326, "c": 6.006}, "sites": [["Na", "4c", 0.1329, 0.25, 0.237], ["B", "4c", 0.1082, 0.25, 0.735], ["H", "4c", 0.2244, 0.25, 0.6093], ["H", "4c", 0.4818, 0.25, 0.8713], ["H", "8d", 0.1148, 0.021, 0.8528]], "relaxed_in": "r²SCAN", "starting_structure": "a calculated one from the Materials Project"}, "ground_state": {"method": "r²SCAN", "program": "dft", "energy_above_hull_meV_per_atom": 0, "magnetic_order": "none"}, "notes_on_the_results": {"notes": ["By Löwdin's projections, B's p orbital along the axis of Vzz holds 0.97 electrons, and the two across it 0.96 each on average. These counts move charge from anions to cations, so they compare only between sites with like neighbours, and to about 0.03 electron. In our tests an imbalance of under 0.2 electron followed the gradient poorly."]}, "run_times": {"this_property": ["r²SCAN single point with electric field gradients (24 atoms, 200 k-points): 3 s on 16 vCPUs (AMD EPYC).", "r²SCAN single point (24 atoms, 200 k-points): 6 s on 16 vCPUs (AMD EPYC).", "Together these used 2.4 vCPU-minutes."]}}